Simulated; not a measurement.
{"formula": "V2Ni8Pt", "space_group": "C2/m", "property": "magnetocrystalline anisotropy and orbital moments", "method": {"name": "r²SCAN with spin–orbit coupling, in the projected form, by second variation, summed by tetrahedra, without the spins' canting", "program": "dft", "known_error": "On 20 ferromagnetic metals in our tests, given their measured structures and orders, it had the measured easy direction for 16 and the anisotropy constant within a factor of two for 10, but another order can reverse its sign. r²SCAN has no unique form for spins that can tilt. On 60 random magnets with small cells, in the DFT code but with smearing, older PAW data and coarser k-meshes, the spin–orbit part in its multicollinear form, which we trust less, differed from the projected form's by a median of 21%, and had the other sign for 6."}, "notes": ["The anisotropy field is 2K/M, the magnetic hardness is √(K/μ₀M²), and the bound on the energy product is for a coercivity as large as that field.", "With so heavy an element, second variation can be a third off a self-consistent result.", "The anisotropy is for 0 K, and includes the dipolar energy. We haven't tested the orbital moments against measurements.", "An element's sites are numbered as they come in the structure."], "caution": "The crystal's structure or ground state is in some doubt; see the notes after the results.", "values": {"anisotropy_constant_MJ_per_m3": 0.64, "anisotropy_energy_meV_per_magnetic_atom": 0.082, "easy_axis": "[0.03 0 1]", "hard_axis": "[1 0 0.43]", "direction_is_clear_of_the_k_point_error": true, "anisotropy_field_T": 6.9, "magnetic_hardness_parameter": 3.83, "bound_on_the_energy_product_kJ_per_m3": 11, "spin_magnetisation_T": 0.23, "orbital_moments_μB": {"spins along [0.03 0 1]": {"V": -0.018, "Ni1": 0.024, "Ni2": 0.016, "Ni3": 0.017, "Ni4": 0.037, "Pt": 0.021}, "spins along b": {"V": -0.01, "Ni1": 0.029, "Ni2": 0.012, "Ni3": 0.015, "Ni4": 0.026, "Pt": 0.028}}}, "structure": {"cell": {"a": 12.864, "b": 3.551, "c": 5.632, "beta": 105.34}, "sites": [["V", "4i", 0.3566, 0, 0.8065], ["Ni", "4i", 0.0901, 0, 0.4588], ["Ni", "4i", 0.1843, 0, 0.9056], ["Ni", "4i", 0.2698, 0, 0.3657], ["Ni", "4i", 0.4509, 0, 0.275], ["Pt", "2a", 0, 0, 0]], "relaxed_in": "r²SCAN", "starting_structure": "a calculated one from the Alexandria database"}, "ground_state": {"method": "r²SCAN", "program": "dft", "energy_above_hull_meV_per_atom": 43, "magnetic_order": "ferromagnetic", "kind_of_order_is_decided_in_this_method": false}, "notes_on_the_results": {"notes": ["Spin–orbit coupling is added to the collinear state by second variation. In r²SCAN the spin moments within atomic spheres are V −0.15, Ni1 0.43, Ni2 0.29, Ni3 0.22, Ni4 0.56, Pt 0.10 μB.", "The easiest direction is [0.03 0 1]. Spins along b cost 0.082 meV per magnetic atom more, and along [1 0 0.43], the hardest, 0.121. The barrier between the first two is K = 0.64 MJ/m³, to within about 0.05 from the k-points and how they are summed.", "In meV per magnetic atom, the energy along b less that along [0.03 0 1] is made of +0.095 from spin–orbit coupling in second variation with smearing, −0.012 from removing the smearing and −0.001 from the dipolar fields between the atoms (without a sample's shape). Half the change in each element's spin–orbit energy is V −0.007, Ni −0.019, Pt +0.112. That splits what two elements cause together equally between them, and would add up to the first part if second order were exact.", "Orbital moments are means over a site's atoms, projected on orthogonalised (Löwdin) atomic orbitals, in second variation, and positive where parallel to the atom's spin.", "The dipolar part is summed over the spin density of the run without spin–orbit coupling. It leaves out each atom's field on itself, taking an atom to be all the points that lie nearest to it.", "In its projected form, r²SCAN sees the spin density only along the direction that is being tested, so a tilt of the spins away from that direction has no exchange field. Symmetry lets the spins cant when they lie along some of these directions. The projected form leaves out the energy of that canting, which can exceed the whole anisotropy, and reverse its sign.", "The finest k-mesh has 9,072 points. The directions' energies are summed on it by tetrahedra, which have no smearing but converge more slowly with the k-mesh. The density, the spin and orbital moments and the elements' shares have a Gaussian smearing of 0.1 eV. The PAW data and the cutoff, of 627 eV, are the defaults of the DFT code.", "The remaining notes are on the crystal's structure and ground state.", "The magnetic order is undecided, since the lowest states are too close to rank with confidence. DFT often gives a metal weak moments that the real one lacks, so this one's may not be real."]}, "run_times": {"this_property": ["r²SCAN single point (11 atoms, 336 k-points, spin-polarised): 37 s on 8 vCPUs (Intel Xeon).", "NumPy and SciPy, dipolar sum over the spin density: 4 s on 8 vCPUs (Intel Xeon).", "r²SCAN single point with force-theorem magnetic anisotropy, continued from the converged state, 2 runs (11 atoms, 336 k-points, spin-polarised): 5.0 min (2,688-point k-mesh for the non-self-consistent bands) and 16 min (9,072-point k-mesh for the non-self-consistent bands) on 8 vCPUs (Intel Xeon).", "Together these used 2.8 vCPU-hours."]}}